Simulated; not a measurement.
{"formula": "BaPtCl4", "space_group": "I-4m2", "property": "orbital make-up of the electronic states", "method": {"name": "r²SCAN+rVV10, with Löwdin's projections of the states", "program": "our DFT code", "known_error": "In our tests on 61 crystals, our DFT code and VASP agreed within 0.05 eV on a centre and 1 point on a share nine times in ten, but another choice of orbitals often changes a share by 10 to 60% of itself, and typically moves a centre by 0.1 eV, or by 0.3 for an early metal's d and 0.7 for a metal's p."}, "notes": ["Our DFT code projects the states on free atoms' orbitals, made orthogonal by Löwdin's method, and our own script averages over energy, so counts and shares are approximate.", "A shell's centre is the mean energy of the middle 80% of its filled states, over all its element's atoms, and its marks are the means around their 10% and 90% points. Its count includes its share of the bonds, so a formally empty shell has one too.", "Energies are from the valence-band top, and states are counted down to −12 eV, or −17 for Ba 5p and Cl 3p. A shell may have gaps between its marks, so its centre is a mean and needn't be a level. Weight in a distant band can pull a mark far out, and the centre too.", "The shares of the highest filled and the lowest empty state are means over any states that are degenerate with them. Those within 0.3 eV can differ, since a flatter band nearby can outweigh that state.", "The rest of the states lies in shells that aren't named, such as most elements' outer s, or in no orbital, as between the atoms. Most metals' empty p shells aren't projected on, so their neighbours' counts and shares take in part of that weight.", "The empty d shell of Ba is projected on for the shares, and not for the counts.", "The d shell of Ba is wide enough to take in part of the neighbours' states, so its weight in the filled states can be too high.", "These states are calculated without spin–orbit coupling, which would split Ba 5p and Pt 5d.", "The remaining notes are on the crystal's structure and ground state.", "In our tests on compounds of Rh, Ir, Pd, Pt or Au with oxygen or a halogen, the gap in r²SCAN+rVV10 was typically 30 to 50% narrower than HSE06's, which may itself be too wide.", "With spin–orbit coupling a gap in r²SCAN+rVV10 is usually too narrow, so it needn't be nearer the real one than the gap without."], "structure": {"cell": {"a": 6.97, "c": 7.698}, "sites": [["Ba", "2a", 0, 0, 0], ["Pt", "2c", 0, 0.5, 0.25], ["Cl", "8h", 0.2344, 0.7344, 0.25]], "relaxed_in": "r²SCAN+rVV10", "starting_structure": "a calculated one from the Alexandria database"}, "values": {"filled_shells": {"Ba 5p": {"electrons_per_atom": 6.0, "centre_eV": -11.62, "lower_mark_eV": -11.9, "upper_mark_eV": -11.3}, "Pt 5d": {"electrons_per_atom": 8.6, "centre_eV": -1.55, "lower_mark_eV": -4.8, "upper_mark_eV": -0.1}, "Cl 3p": {"electrons_per_atom": 5.5, "centre_eV": -2.76, "lower_mark_eV": -4.8, "upper_mark_eV": -0.8}}, "shares_within_0.3_eV_of_the_valence_band_top_percent": {"Pt 5d": 61, "Cl 3p": 36, "Ba 5d": 1, "the rest": 1}, "shares_within_0.3_eV_of_the_conduction_band_bottom_percent": {"Pt 5d": 47, "Cl 3p": 41, "Ba 5d": 2, "the rest": 10}, "shares_of_the_highest_filled_state_percent": {"Pt 5d": 55, "Cl 3p": 44, "Ba 5d": 1, "the rest": 1}, "shares_of_the_lowest_empty_state_percent": {"Pt 5d": 47, "Cl 3p": 39, "Ba 5d": 3, "the rest": 11}}, "ground_state": {"method": "r²SCAN+rVV10", "program": "our DFT code", "energy_above_hull_meV_per_atom": 77, "magnetic_order": "none"}, "notes_on_the_results": {"notes": ["The highest energy at which Ba 5p holds most of the states is −11.36 eV, and the next band begins 5.85 eV above that.", "The remaining notes are on the crystal's structure and ground state.", "Another structure of this formula, one built by analogy in space group Pbcn, lies 41 meV per atom below the crystal."]}, "run_times": {"this_property": ["Our DFT code, r²SCAN+rVV10 single point with density of states, 2 runs (6 atoms, 5×5×5 k-mesh, 11×11×11 k-mesh for the density of states): 18 to 22 s each on 16 vCPUs (Intel Xeon).", "Of these, the runs added for the analysis of the shells (methods run: r²SCAN+rVV10) used 5.9 vCPU-minutes.", "Of these, the runs added for the analysis of the band edges (methods run: r²SCAN+rVV10) used 4.8 vCPU-minutes.", "A calculation may also rest on runs that weren't added for it."]}}